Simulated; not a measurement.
{"defect": "interstitial H", "place": "2.5 Å into the 4H-SiC from interface 2, the C face, (000-1), of 4H-SiC under Al₂O₃", "stack": "Al₂O₃ on 4H-SiC(0001)", "series": ["interstitial H in a stack of Al₂O₃ on 4H-SiC(0001), by its depth at interface 2, the C face, (000-1), of 4H-SiC under Al₂O₃"], "model": "The clean cell has 285 atoms and is 11.1 × 11.1 Å in the plane. It repeats 12 Å of 4H-SiC and 12 Å of amorphous Al₂O₃, with no vacuum. The cell is a periodic stack of 12 Å of 4H-SiC(0001), at its own r²SCAN lattice in the plane, and 12 Å of amorphous Al₂O₃, of about 3.1 g/cm³. The channel's two faces have 13 Si–O, 7 C–Al, 6 C–O, 2 C–H and 2 Si–H bonds. The film has just enough oxygen to close every shell. The learned potentials NEP89 and PET-MAD melted the film and cooled it over about 90 ps, with restraints that kept the faces' chosen bonds, the layers and a small dipole, and kept it from crystallising. It was chosen from several such quenches for a clean gap and a weak field in the channel, in r²SCAN. r²SCAN made and undid 12 defects in it, to let it settle, and relaxed its atoms and its period. A real interface has many local structures, and this is only one model. The disorder of so small a cell leaves a built-in field of about 0.9 V/nm in the film, in HSE06, which shifts its levels with depth.", "method": "Plane-wave PAW DFT in our DFT code, with waves that fade out about a cutoff of 510 eV and end at 561, the one k-point (¼, ¼, ¼) and 0.01 eV of Gaussian smearing. The meta-GGA r²SCAN and the screened hybrid HSE06 each relaxed all the atoms, at a fixed lattice. The learned potential PET-MAD, which knows no charge, relaxed 60 starts near this site and proposed 28 forms. Rough neutral single points, and then the relaxed states' orbitals, suggested which charges could be stable with the Fermi level between about -0.2 and 3.2 eV on HSE06's scale below. No charge past ±4 was tried, nor past ±2 in a cell that differs from the clean one only by an O atom or an added H. r²SCAN relaxed the likeliest forms, and some that were built by rule, with the charge +1, 0 or −1. In each charge that it held, it also relaxed any new form among the lowest two that another learned potential found from those forms and 32 or more distortions. That search had two rounds, whose starts and forms are counted together, repeats included. The second had more and other distortions, and handed up to twice as many forms to r²SCAN. HSE06 relaxed the lowest of them and further starts, with the charge +1, 0 or −1. Each charge's lowest state was then solved again, in every functional, with a free spin and a search for lower electronic states. A charge counts only if it stays at the defect. Its periodic images are removed by this study's own solution of Komsa and Pasquarello's model, with a Gaussian charge and a fitted dipole between layers of calculated permittivity, lined up at the far atoms. As a check, HSE06 relaxed each state again in a cell of twice the area, without that search. A layer's band edges are calculated apart, in the same functional on a k-mesh, and lined up by the potential at its inner atoms. They are the bulk material's, and lack a thin layer's confinement, though a monolayer's are those of the lone sheet. A crystal's have r²SCAN's shift from spin–orbit coupling, which nothing else has, and a glass's lie in the tails of its bands. No energy has vibrations or temperature.", "known_errors": "Against 10 measured levels of dangling bonds at Si and SiC under SiO₂, HSE06 was 0.58 eV off on average (28% of the gap). That failed our check, as it did no better between like cases than predicting no change. On Si its +1/0 levels were on average 0.31 eV too low (28%), and its 0/−1 levels 0.13 eV too high (12%). On SiC those of a C adatom over a second-layer C, which may not be the measured centre, were 2.01 eV too high (62%). On the hollow site, which was tried afterwards, its +1/0 level was 0.43 eV too low (13%), and its 0/−1 level 0.92 eV too high (28%). Against 46 measured levels of main-group defects in bulk crystals, placed in the middle of such stacks' channels, HSE06 gave a value for 43, and was 0.13 eV off on average (7% of the gap). That missed our marks, but beat predicting no change between like cases. Against 24 measured levels of transition metals placed likewise, HSE06 was 0.18 eV off on average (13% of the gap). That passed our check. Against 9 measured levels in insulators, which are less surely assigned, HSE06 gave a value for 7, and was 0.54 eV off on average (8% of the insulator's calculated gap), mostly too low. That missed our marks, but beat predicting no change between like cases. Against 36 measured valence offsets at insulators, HSE06 was 0.73 eV off on average (36% of their size), mostly too low. That missed our marks, but beat predicting no change between like cases. HSE06's isotropic hyperfine couplings were a median of 22% from 9 measured ones. That missed our marks, but beat predicting no change between like cases. This stack's HSE06 barrier for holes from 4H-SiC into amorphous Al₂O₃, at its (0001) face, is 0.25 eV (14%) under one laboratory's measurement. This stack's HSE06 barrier for electrons from 4H-SiC into amorphous Al₂O₃, at its (0001) face, is 0.89 eV (57%) under one laboratory's measurement. A 4×4 k-mesh moved r²SCAN's formation energies of seven defects by up to 0.03 eV (about 1%) in a stack on Si that is 12 Å wide, and a Si vacancy's by 0.18 eV (about 5%) in one of 11 Å. The search for forms had one round unless the method says two, and it can miss a lower one, above all in a glass. After one round, a harder search put some charge over 0.1 eV lower in r²SCAN in 18 of 70 random defects, by 0.55 eV on average (19% of those formation energies) and up to 1.3. After two, a third round did so in 8 of 50 others, by 0.47 eV on average (23% of those formation energies) and up to 1.0. A state with fewer than two unpaired electrons had our DFT code's light search for lower electronic states, and its standard one lowered none of 180 such states. In 139 defects, VASP's r²SCAN levels on the same structures differed by 0.02 eV on average (0.8% of the first layer's HSE06 gap).", "notes": ["In HSE06 the conduction band of amorphous Al₂O₃ reaches into the gap of 4H-SiC, to 2.94 eV, so a level or a Fermi level over that lies in that band."], "conventions": "Edges, levels and orbitals count from each functional's own valence edge of 4H-SiC, where that layer comes nearest to the defect. A formation energy has the Fermi level there, and exchanges atoms with H₂ molecules. Atoms keep their numbers in the clean stack. The near atoms' places count from the defect's centre, with z across the layers. Each is at its periodic image nearest that, so a bond may cross the cell's edge. An IAO charge is an atom's charge in our DFT code's intrinsic atomic orbitals. A distortion includes any shift of whole layers against each other, which so small a cell can exaggerate.", "band_edges_eV": {"HSE06": {"4H-SiC": {"valence": 0.0, "conduction": 3.13}, "amorphous Al₂O₃": {"valence": -2.5, "conduction": 2.94}}, "HISS": {"4H-SiC": {"valence": 0.0, "conduction": 3.67}, "amorphous Al₂O₃": {"valence": -2.83, "conduction": 3.68}}, "TASK": {"4H-SiC": {"valence": 0.0, "conduction": 2.96}, "amorphous Al₂O₃": {"valence": -2.31, "conduction": 3.8}}, "r²SCAN": {"4H-SiC": {"valence": 0.0, "conduction": 2.6}, "amorphous Al₂O₃": {"valence": -2.06, "conduction": 2.31}}, "G₀W₀ from HSE06, in the bulk crystal, on HSE06's scale, with no like correction to the defect's levels": {"known_error": "G₀W₀'s edges aren't shown to be better than the hybrids'. It has no vertex terms or vibrations, its gap of Si is 1.41 eV, or 26% over the 1.12 measured at room temperature, and a start from r²SCAN made seven crystals' gaps 6 to 15% narrower.", "4H-SiC": {"valence": -0.68, "conduction": 3.01}}}, "lowest held charges as the Fermi level rises through the gap of 4H-SiC": {"HSE06": ["+1", "−1"], "HISS": ["+1", "−1"], "TASK": ["+1", "−1"], "r²SCAN": ["+1", "−1"]}, "charge_transition_levels": [{"charges": "+1/0", "eV": {"HSE06": 2.0, "HISS": 2.33, "TASK": 1.74, "r²SCAN": 1.52}, "against 4H-SiC": {"in the gap": ["HSE06", "HISS", "TASK", "r²SCAN"]}, "in_HSE06": {"both_charges_can_be_the_lowest": false, "mass_weighted_distortion_angstrom_root_u": 2.9, "note": "The two charges differ in their bonds, so the distortion and any relaxation energy include that rebonding, which may have a barrier.", "from the edges of 4H-SiC, eV": {"over_valence": 2.0, "under_conduction": 1.14}, "from the edges of amorphous Al₂O₃, eV": {"over_valence": 4.49, "under_conduction": 0.94}, "at the fixed atoms of charge +1": {"vertical_level_eV": 3.01, "relaxation_energy_eV": 1.01}, "at the fixed atoms of charge 0": {"vertical_level_eV": 0.78, "relaxation_energy_eV": 1.22}, "eV in a cell of twice the area": 1.97}}, {"charges": "+1/−1", "eV": {"HSE06": 1.9, "HISS": 2.24, "TASK": 1.7, "r²SCAN": 1.52}, "against 4H-SiC": {"in the gap": ["HSE06", "HISS", "TASK", "r²SCAN"]}, "in_HSE06": {"both_charges_can_be_the_lowest": true, "mass_weighted_distortion_angstrom_root_u": 6.1, "note": "The two charges differ in their bonds, so the distortion and any relaxation energy include that rebonding, which may have a barrier.", "from the edges of 4H-SiC, eV": {"over_valence": 1.9, "under_conduction": 1.23}, "from the edges of amorphous Al₂O₃, eV": {"over_valence": 4.4, "under_conduction": 1.04}, "eV in a cell of twice the area": 1.93}}, {"charges": "0/−1", "eV": {"HSE06": 1.81, "HISS": 2.15, "TASK": 1.66, "r²SCAN": 1.51}, "against 4H-SiC": {"in the gap": ["HSE06", "HISS", "TASK", "r²SCAN"]}, "in_HSE06": {"both_charges_can_be_the_lowest": false, "mass_weighted_distortion_angstrom_root_u": 4.3, "note": "The two charges differ in their bonds, so the distortion and any relaxation energy include that rebonding, which may have a barrier.", "from the edges of 4H-SiC, eV": {"over_valence": 1.81, "under_conduction": 1.33}, "from the edges of amorphous Al₂O₃, eV": {"over_valence": 4.31, "under_conduction": 1.13}, "at the fixed atoms of charge 0": {"vertical_level_eV": 3.12, "relaxation_energy_eV": 1.31}, "at the fixed atoms of charge −1": {"vertical_level_eV": 0.56, "relaxation_energy_eV": 1.25}, "eV in a cell of twice the area": 1.89}}], "U = E(q+1) + E(q−1) − 2E(q), in eV, by q": {"0": {"HSE06": -0.19, "HISS": -0.18, "TASK": -0.08, "r²SCAN": -0.01}}, "charge_states": [{"charge": "+1", "formation_energy_eV": {"HSE06": 0.3, "HISS": -0.03, "r²SCAN": 0.66}, "in_HSE06": {"net_spin_moment_mu_B": 0, "atoms": [{"atom": "H286", "bonds_angstrom": {"C38": 1.103, "Si23": 1.717}, "bond_angles_degrees": [137.1], "iao_charge": 0.12}, {"atom": "Si23", "bonds_angstrom": {"H286": 1.717, "C11": 1.817, "C6": 1.82, "C7": 1.915}, "bond_angles_degrees": [74.1, 103.3, 104.8, 118.2, 119.5, 120.5], "iao_charge": 1.12, "iao_charge_in_the_clean_stack": 1.03}, {"atom": "C38", "bonds_angstrom": {"H286": 1.103, "Si50": 1.885, "Si54": 1.888, "Si53": 1.898}, "bond_angles_degrees": [93.0, 95.1, 112.4, 112.5, 113.9, 128.1], "iao_charge": -0.91, "iao_charge_in_the_clean_stack": -1.04}], "new_bonds_angstrom": {"Si23–H286": 1.72, "C38–H286": 1.1}, "broken_bonds_angstrom": {"Si23–C38": 2.63}, "largest_move_of_a_host_atom_angstrom": {"within 5 Å": 0.46, "beyond": 0.07}, "localised_orbitals": [{"eV": 2.84, "spin": "both", "filling": 0.0, "share_on_the_near_atoms": 0.58, "largest_shares": {"Si23": 0.25, "H286": 0.06, "C38": 0.06, "C11": 0.04}}], "included_correction_for_periodic_images_eV": 0.1, "near_atoms_angstrom": {"H286": [-0.37, 0.3, 0.06], "C38": [-0.02, 0.02, 1.07], "Si23": [0.02, -0.09, -1.56], "Si53": [1.3, -1.26, 1.53], "Si54": [0.46, 1.78, 1.57], "Si50": [-1.75, -0.49, 1.63], "C7": [-1.32, 1.28, -1.66], "C11": [1.77, 0.41, -1.7], "C6": [-0.46, -1.83, -1.75], "Si18": [-2.11, -2.18, -0.87], "C37": [0.86, -2.96, 0.86], "C34": [-2.98, 0.73, 0.9], "C42": [2.16, 2.2, 0.84], "C33": [-2.11, -2.2, 0.97], "C39": [-0.84, 2.97, 0.9], "C41": [2.99, -0.76, 0.9], "Si24": [-0.81, 2.97, -0.98]}}, "change of HSE06's formation energy in a cell of twice the area, eV": 0.01, "higher_forms_without_the_electronic_search": {"r²SCAN": [{"eV_higher": 0.18, "net_spin_moment_mu_B": 0, "new_bonds_angstrom": {"Si22–H286": 1.7, "C37–H286": 1.1}, "broken_bonds_angstrom": {"Si22–C37": 2.61}}, {"eV_higher": 0.59, "net_spin_moment_mu_B": 0, "new_bonds_angstrom": {"C33–H286": 1.12, "Si49–H286": 1.8, "Si50–H286": 1.83}}]}}, {"charge": "0", "formation_energy_eV": {"HSE06": 2.29, "HISS": 2.3, "r²SCAN": 2.18}, "in_HSE06": {"net_spin_moment_mu_B": 1, "atoms": [{"atom": "H286", "bonds_angstrom": {"C38": 1.085}, "iao_charge": 0.14}, {"atom": "Si23", "bonds_angstrom": {"C6": 1.852, "C11": 1.873, "C7": 1.91}, "bond_angles_degrees": [116.7, 119.2, 120.3], "iao_charge": 0.84, "iao_charge_in_the_clean_stack": 1.03}, {"atom": "C38", "bonds_angstrom": {"H286": 1.085, "Si50": 1.862, "Si54": 1.864, "Si53": 1.871}, "bond_angles_degrees": [104.3, 105.6, 105.7, 113.3, 113.3, 113.5], "iao_charge": -0.96, "iao_charge_in_the_clean_stack": -1.04}], "new_bonds_angstrom": {"C38–H286": 1.08}, "broken_bonds_angstrom": {"Si23–C38": 3.03}, "largest_move_of_a_host_atom_angstrom": {"within 5 Å": 0.84, "beyond": 0.12}, "hirshfeld_spins": {"Si23": 0.37, "Al270": 0.08, "Al246": 0.07, "C11": 0.06}, "hyperfine_couplings_MHz": [{"atom": "Si23", "isotope": "Si-29", "isotropic": -283.9, "principal_values": [-398.9, -226.8, -226.0]}, {"atom": "O206", "isotope": "O-17", "isotropic": -36.6, "principal_values": [-54.4, -27.8, -27.6]}, {"atom": "Al270", "isotope": "Al-27", "isotropic": 42.6, "principal_values": [37.4, 37.8, 52.8]}, {"atom": "C11", "isotope": "C-13", "isotropic": 36.2, "principal_values": [30.3, 30.7, 47.5]}], "localised_orbitals": [{"eV": 1.05, "spin": "up", "filling": 1.0, "share_on_the_near_atoms": 0.57, "largest_shares": {"Si23": 0.33, "C11": 0.07, "C6": 0.07, "Al270": 0.07}}, {"eV": 3.07, "spin": "down", "filling": 0.0, "share_on_the_near_atoms": 0.5, "largest_shares": {"Si23": 0.27, "Al270": 0.06, "C11": 0.05, "O206": 0.05}}], "included_correction_for_periodic_images_eV": 0.0, "near_atoms_angstrom": {"H286": [0.0, 0.0, 0.0], "C38": [0.01, 0.0, 1.08], "Si23": [-0.01, -0.09, -1.94], "Si54": [0.46, 1.74, 1.55], "Si50": [-1.71, -0.48, 1.6], "Si53": [1.31, -1.26, 1.57], "C11": [1.78, 0.42, -1.71], "C7": [-1.32, 1.28, -1.71], "C6": [-0.47, -1.87, -1.76], "Si18": [-2.1, -2.18, -0.88], "C34": [-2.97, 0.73, 0.89], "C42": [2.16, 2.2, 0.84], "C39": [-0.84, 2.96, 0.89], "C33": [-2.11, -2.21, 0.97], "C37": [0.87, -2.96, 0.88], "Si24": [-0.81, 2.95, -1.0], "C41": [2.99, -0.76, 0.92]}}, "change of HSE06's formation energy in a cell of twice the area, eV": -0.01, "higher_forms_without_the_electronic_search": {"HSE06": [{"eV_higher": 0.29, "net_spin_moment_mu_B": 1, "new_bonds_angstrom": {"Si23–O170": 1.74, "C38–H286": 1.08, "O170–Al270": 1.86}, "broken_bonds_angstrom": {"C7–O170": 2.32, "Si23–C38": 3.12}}], "r²SCAN": [{"eV_higher": 0.17, "net_spin_moment_mu_B": 1, "new_bonds_angstrom": {"Si23–O170": 1.75, "C38–H286": 1.08, "O170–Al270": 1.86}, "broken_bonds_angstrom": {"C7–O170": 2.32, "Si23–C38": 3.13}}, {"eV_higher": 0.28, "net_spin_moment_mu_B": 1, "new_bonds_angstrom": {"Si23–H286": 1.75, "Si24–O170": 1.84, "C38–H286": 1.09, "O170–Al244": 1.86}, "broken_bonds_angstrom": {"C7–O170": 2.22, "Si23–C38": 2.8}}, {"eV_higher": 0.71, "net_spin_moment_mu_B": 1, "new_bonds_angstrom": {"Si18–H286": 1.78}}, {"eV_higher": 0.78, "net_spin_moment_mu_B": 1}, {"eV_higher": 0.88, "net_spin_moment_mu_B": 1, "new_bonds_angstrom": {"Si18–H286": 1.83}}]}}, {"charge": "−1", "formation_energy_eV": {"HSE06": 4.1, "HISS": 4.45, "r²SCAN": 3.7}, "in_HSE06": {"net_spin_moment_mu_B": 0, "atoms": [{"atom": "H286", "bonds_angstrom": {"C38": 1.085}, "iao_charge": 0.16}, {"atom": "Si23", "bonds_angstrom": {"C6": 1.872, "C11": 1.901, "C7": 1.958, "Al270": 2.473}, "bond_angles_degrees": [79.3, 109.7, 111.5, 113.8, 117.6, 118.4], "iao_charge": 0.64, "iao_charge_in_the_clean_stack": 1.03}, {"atom": "C38", "bonds_angstrom": {"H286": 1.085, "Si50": 1.859, "Si54": 1.861, "Si53": 1.869}, "bond_angles_degrees": [104.6, 105.1, 106.5, 113.0, 113.2, 113.4], "iao_charge": -0.98, "iao_charge_in_the_clean_stack": -1.04}, {"atom": "O220", "bonds_angstrom": {"Al195": 1.721, "Al254": 1.755}, "bond_angles_degrees": [135.1], "iao_charge": -0.92, "iao_charge_in_the_clean_stack": -0.88}, {"atom": "Al270", "bonds_angstrom": {"O282": 1.739, "O236": 1.888, "O206": 1.912, "O170": 1.932, "Si23": 2.473}, "iao_charge": 1.07, "iao_charge_in_the_clean_stack": 1.33}], "new_bonds_angstrom": {"Si23–Al270": 2.47, "C38–H286": 1.08, "O170–Al270": 1.93}, "broken_bonds_angstrom": {"Si23–C38": 3.14, "O220–Al270": 2.83}, "largest_move_of_a_host_atom_angstrom": {"within 5 Å": 0.96, "beyond": 0.22}, "localised_orbitals": [{"eV": 0.88, "spin": "both", "filling": 1.0, "share_on_the_near_atoms": 0.5, "largest_shares": {"Si23": 0.26, "Al270": 0.16, "C11": 0.07, "O206": 0.07}}], "included_correction_for_periodic_images_eV": 0.01, "near_atoms_angstrom": {"H286": [0.01, -0.01, -0.01], "C38": [0.0, 0.0, 1.07], "Si23": [-0.02, -0.11, -2.07], "Si54": [0.45, 1.74, 1.54], "Si50": [-1.72, -0.48, 1.59], "Si53": [1.3, -1.26, 1.57], "C7": [-1.34, 1.28, -1.66], "C11": [1.78, 0.42, -1.72], "C6": [-0.48, -1.89, -1.74], "Si18": [-2.11, -2.19, -0.89], "C42": [2.15, 2.2, 0.84], "C34": [-2.99, 0.73, 0.9], "C39": [-0.85, 2.96, 0.9], "C37": [0.86, -2.96, 0.89], "C33": [-2.12, -2.21, 0.97], "C41": [2.98, -0.77, 0.92], "Si24": [-0.81, 2.96, -0.99], "O170": [-1.6, 1.67, -3.06], "Al270": [-0.72, 0.53, -4.35], "O206": [0.84, 1.64, -4.36], "O236": [-1.71, -1.07, -4.5], "O282": [-1.59, 1.57, -5.44], "Al195": [1.51, -1.33, -6.25], "O220": [0.51, -0.06, -6.83], "Al254": [0.71, 1.27, -7.96]}}, "change of HSE06's formation energy in a cell of twice the area, eV": 0.07, "higher_forms_without_the_electronic_search": {"r²SCAN": [{"eV_higher": 0.17, "net_spin_moment_mu_B": 0, "new_bonds_angstrom": {"Si49–H286": 1.75, "Si50–H286": 1.8, "Si53–H286": 1.72}}]}}], "agreement_of_the_functionals": {"formation_energies_of_one_sign": "2 of 3"}, "run_times": ["r²SCAN relaxation in our DFT code, 22 runs (285 to 286 atoms): 49 to 355 s each on 16 vCPUs (AMD EPYC, Intel Xeon).", "search of the defect's forms with the learned potential PET-MAD, 2 runs (286 atoms): 652 to 897 s each on 16 vCPUs (AMD EPYC).", "r²SCAN single point with a search for lower states in our DFT code, 4 runs (285 to 286 atoms): 80 to 329 s each on 16 vCPUs (AMD EPYC, Intel Xeon).", "r²SCAN rough single points on the proposed forms in our DFT code, 4 runs (286 atoms): 49 to 202 s each on 16 vCPUs (AMD EPYC, Intel Xeon).", "relaxations with a learned potential, and not DFT, 6 runs (286 atoms): 8 to 18 s each on one shared H100.", "HSE06 relaxation in our DFT code, 6 runs (285 to 286 atoms): 221 to 1,436 s each on 16 vCPUs (AMD EPYC, Intel Xeon).", "HSE06 single point with a search for lower states in our DFT code (285 atoms): 33 s on one H200.", "HSE06 single point with a search for lower states in our DFT code, 7 runs (286 atoms): 423 to 1,489 s each on 32 vCPUs (AMD EPYC, AMD EPYC 9755, Intel Xeon).", "HISS single point with a search for lower states in our DFT code, 3 runs (286 atoms): 532 to 672 s each on 32 vCPUs (AMD EPYC, Intel Xeon).", "HISS single point with a search for lower states in our DFT code (285 atoms): 75 s on one H200.", "TASK single point with a search for lower states in our DFT code, 4 runs (285 to 286 atoms): 85 to 466 s each on 16 vCPUs (AMD EPYC, Intel Xeon).", "HSE06 relaxation in our DFT code, 2 runs (570 to 571 atoms): 29 to 61 s each on one H100.", "HSE06 relaxation in our DFT code, 2 runs (571 atoms): 683 to 918 s each on 32 vCPUs (AMD EPYC, Intel Xeon)."]}